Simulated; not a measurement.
{"formula": "KZnF3", "space_group": "Pm-3m", "property": "quasiparticle band gap", "method": {"name": "G₀W₀ from r²SCAN, without phonons or spin–orbit coupling, but for the values that name the coupling", "program": "dft", "known_error": "In our tests on 11 crystals to which it gave over 7 eV, G₀W₀ from r²SCAN missed the measured band gap by 0.45 eV on average and by up to 0.9, and was too wide in all five oxides and too narrow in three of four fluorides."}, "notes": ["For the gap with spin–orbit coupling, each band edge is moved as the coupling moves it in r²SCAN.", "Excitons absorb light below this gap: in our calculations on halides by 0.1 eV in a network with a narrow gap, as in PbI₂, and by 0.5 to 2.3 eV where the gap is wide or the complexes are separate, as in NaCl, LiF and Cs₂TiBr₆.", "The DFT code gives the quasiparticle levels, and our own scripts extrapolate them in plane waves and k-points and interpolate them onto a denser mesh of k-points."], "structure": {"cell": {"a": 4.046}, "sites": [["K", "1a", 0, 0, 0], ["Zn", "1b", 0.5, 0.5, 0.5], ["F", "3c", 0, 0.5, 0.5]], "relaxed_in": "r²SCAN", "starting_structure": "a measured one from the Crystallography Open Database"}, "values": {"band_gap_eV": 8.36, "gap_type": "indirect", "valence_top_at": "R", "conduction_bottom_at": "Γ", "least_direct_gap_eV": 10.24, "least_direct_gap_at": "Γ", "numerical_error_eV": 0.1, "quasiparticle_weight_at_valence_top": 0.81, "quasiparticle_weight_at_conduction_bottom": 0.88, "gap_between_the_same_states_in_r²SCAN_eV": 4.64, "gap_between_the_same_states_with_bare_exchange_eV": 17.7, "band_gap_with_spin_orbit_eV": 8.35, "least_direct_gap_with_spin_orbit_eV": 10.21}, "ground_state": {"method": "r²SCAN", "program": "dft", "energy_above_hull_meV_per_atom": 0, "band_gap_eV": 4.64, "magnetic_order": "none"}, "notes_on_the_results": {"notes": ["On 128 k-points, with the screening and the empty bands cut off at 100 eV, G₀W₀'s gap is an unconverged 8.13 eV. Extrapolating the mesh, from 32 and 128 points, changes that by −0.01 eV. Extrapolating the basis, by runs with harder PAW files and cutoffs of up to 400 eV on a coarser mesh, and by a remainder that is fitted to higher cutoffs in small cells, changes it by +0.24 eV. The numerical error is about ±0.10 eV, mostly from the basis.", "Leaving out phonons usually makes so wide a gap wider than the real one, but G₀W₀ itself can fall short here, and the two errors then partly cancel: against measured gaps with the phonons' narrowing removed, G₀W₀ from r²SCAN was 0.3 eV too narrow in MgO and 0.9 in LiF.", "Spin–orbit coupling changes r²SCAN's gap by under 0.02 eV."]}, "run_times": {"this_property": ["G₀W₀@r²SCAN quasiparticle energies with their ground state, 6 runs (5 atoms): from 4 s (2×2×2 k-mesh, 171 bands, 100 eV screening cutoff) to 23 s (2×2×2 k-mesh, 1,228 bands, 400 eV screening cutoff) on 4 vCPUs (Intel Xeon), summing to 59 s.", "r²SCAN single point with band energies (5 atoms, 128 k-points, bands at 10 k-points): 3 s on 4 vCPUs (Intel Xeon).", "r²SCAN+SOC single point with band energies (5 atoms, 128 k-points, with a search for the band edges over many further k-points): 7 s on 4 vCPUs (Intel Xeon).", "Together these used 4.6 vCPU-minutes."]}}